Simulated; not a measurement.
{"formula": "Mg6AuGa2", "space_group": "Immm", "property": "electric field gradients and quadrupole couplings", "method": {"name": "r²SCAN", "program": "dft", "known_error": "These runs use's own PAW data, which differ from the ground state's."}, "notes": ["The gradients are for atoms at rest. Vzz is the tensor's principal value of largest size. A coupling is the size of eQVzz/h, for the isotope's tabulated quadrupole moment Q (Stone, IAEA, INDC(NDS)-0833, 2021). A site's number counts its element's sites in the structure's order.", "Spin–orbit coupling is left out, which can move the gradients at and beside Au. In our tests it moved some heavy elements' by next to nothing, and Bi's in Bi₂Se₃ by over half."], "caution": "Some of these results are doubtful; see the notes after them.", "values": {"sites": {"Mg1": {"Vzz_1e21_V_per_m2": -0.07, "asymmetry": 0.27, "isotope": "25Mg", "quadrupole_coupling_size_MHz": 0.34, "highest_NQR_line_MHz": 0.101}, "Mg2": {"Vzz_1e21_V_per_m2": 0.22, "asymmetry": 0.3, "isotope": "25Mg", "quadrupole_coupling_size_MHz": 1.04, "highest_NQR_line_MHz": 0.308}, "Au": {"Vzz_1e21_V_per_m2": 5.45, "asymmetry": 0.3, "Vzz_axis": "along c", "isotope": "197Au", "quadrupole_coupling_size_MHz": 72.1, "highest_NQR_line_MHz": 36.6}, "Ga": {"Vzz_1e21_V_per_m2": -0.76, "asymmetry": 0.43, "isotope": "69Ga", "quadrupole_coupling_size_MHz": 3.15, "highest_NQR_line_MHz": 1.62}}}, "structure": {"cell": {"a": 4.577, "b": 6.429, "c": 13.561}, "sites": [["Mg", "4g", 0, 0.2456, 0], ["Mg", "8l", 0, 0.2489, 0.3341], ["Au", "2b", 0, 0.5, 0.5], ["Ga", "4j", 0.5, 0, 0.3336]], "relaxed_in": "r²SCAN", "starting_structure": "a calculated one from the Alexandria database"}, "ground_state": {"method": "r²SCAN", "program": "dft", "energy_above_hull_meV_per_atom": 69, "magnetic_order": "none"}, "notes_on_the_results": {"notes": ["At Au, a coarser mesh of k-points changes the gradient by 7%.", "By Löwdin's projections in the DFT code, Au's d orbitals hold 9.85 electrons, and dxy + dx²−y² − (dxz + dyz)/2 − dz² is 0.00, with z along the axis of Vzz. These counts move charge from anions to cations, so they compare only between sites with like neighbours, and to about 0.03 electron. A positive imbalance makes Vzz more positive, but uneven p orbitals, which aren't counted, often outweigh it.", "The gradient at Au is less sure than the known error says. Those of linear gold(I) were 11 to 38% too small, and those of square-planar gold(III) up to 1.9 mm/s off, most of all where the measured one is near zero.", "At Mg1, Mg2 and Ga, a coarser mesh of k-points may change the gradient by up to a quarter, or by 0.04 × 10²¹ V/m² where it is small.", "The remaining notes are on the crystal's structure and ground state.", "Another structure of this formula, one from Alexandria in space group P-62m, lies 62 meV per atom below the crystal."]}, "run_times": {"this_property": ["r²SCAN single point with electric field gradients (9 atoms, 1,944 k-points): 2.6 min on 4 vCPUs (Intel Xeon).", "r²SCAN single point with electric field gradients on a coarser k-mesh as a check (9 atoms, 960 k-points): 95 s on 4 vCPUs (Intel Xeon).", "r²SCAN single point (9 atoms, 480 k-points): 75 s on 4 vCPUs (Intel Xeon).", "Together these used 22 vCPU-minutes."]}}